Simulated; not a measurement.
{"film": "amorphous In–Zn oxide (In:Zn = 1:5)", "defect": "one F in place of an O", "series": "F atoms in place of O in amorphous In–Zn oxide (In:Zn = 1:5), from site to site", "method": "Plane-wave PAW DFT in our DFT code, at the one k-point (¼, ¼, ¼) and at the film's own fixed lattice. r²SCAN found the structures, with the middle of a smooth cutoff at 330 eV in the searches and then at 540 eV. HSE06, DD-PBE0 and HISS are single points at those structures, at 510 eV. DD-PBE0 has 1/ε∞ = 0.253 of exact exchange, by the film's calculated ε∞, and HISS is a double range-separated hybrid. An even number of electrons was relaxed without spin, and then tested for a lower magnetic state in r²SCAN, but not in the hybrids. \"HSE06, relaxed\" is no single point, but has each structure converged again in HSE06. At each charge DFT relaxed starting structures about the site. Where a first round of those gave a form of the wanted sort, with an even number of electrons, a learned potential proposed more. The lowest form of that sort was taken, which needn't be the lowest in the cell. Where hops were searched, it then settled, step by step, into any lower minimum that it reaches with its charge kept, either over less than 0.2 eV or, if that minimum is no hop away, by a way no higher than its lowest hop. The film wasn't annealed about it. At +1 it's the ion F⁻ at the chosen O's site, or within 2.5 Å of it. At −1, r²SCAN searched for a form that traps two further electrons on metals, of which one lies within 4.2 Å of that site or of the ion. Where there is none, or the level (+1/−1) lies over the conduction edge, it's a shallow donor as far as this search shows, and any such trap is at most metastable. Its starts had the ion at or beside its site, so that form and level are for an ion that has had no time to diffuse away. Parting into a neutral vacancy and a distant ion is often lower, and is estimated apart, where both were calculated. That adds the vacancy's formation energy to that of the added ion that is its cell's lowest in r²SCAN, with no interaction or barrier. Charge 0 wasn't searched, since all three traps of one electron that we tested gave it to the band in a larger cell. A formation energy has the Fermi level at the same method's conduction edge, counts F from ½F₂ and O from ½O₂ at rest, and has Kumagai and Oba's correction for a charge's images. A level (q/q′) is the Fermi level at which those charges' lowest forms tie. Unless they say otherwise, levels are counted from the same method's conduction edge in the perfect cell, with its atoms at rest, so a positive one is in the band. The valence edge is that cell's highest filled level, and a level under it means that the holes would rather be in the band. Two charges' forms may lie at different places, and what is calculated from both then includes the energy of that move. The edges are from a 2×2×2 mesh through Γ. Electrons that spread over more than a quarter of the atoms are the band's, and give no value. Atoms' charges and spins, lengths and harmonic wavenumbers are r²SCAN's, the last with all but the defect's own atoms held. A free energy adds the ideal gases, those atoms' modes and an O₂'s spin states, less the chosen O's three modes for each O of the film that those atoms include or replace, and no other change in the film's vibrations or edges. To see whether the glass itself had relaxed, each of r²SCAN's forms was undone and relaxed, which can miss a gain. A form one hop away wasn't, and may include one. It's the end of a hop that was recorded, and others may end lower. In, Ga and Zn count as bonded to O, F or N within 2.65, 2.35 and 2.5 Å, and to Cl within 0.35 more. Two anions are bonded within 2.1 Å, or 2.3 with Cl. A metal's count of O leaves out an added O₂. Its bond to O is broken or made if it passes that length by 0.15 Å on both sides. Coordinates are in Å from the middle of the defect's anions, or from the O that has most of a lone hole, as are a form's distances to the chosen site and to other forms. The film's change leaves out any atom that is added or taken out, with its bonds.", "film's_making": "The film is modelled by 6 cubic, periodic and stoichiometric cells of 150 atoms, with no surface and no hydrogen of their own. A learned potential cooled each from a melt, at 30 K/ps from 1,900 to 700 K, at no pressure. Most compositions were cooled more slowly, but those like this one then tend to crystallise. 2 more of this film's cells were dropped for beginning to crystallise. r²SCAN relaxed the cells to zero pressure, though a cube keeps a shear stress of about 1 GPa, and aged them: it put a vacancy (neutral, and +2) or a proton at each O, or a hydride beside each metal atom, relaxed, undid that and relaxed again, and kept any form that was over 0.04 eV lower with no O–O or metal–metal bond. A wider search can still find lower ones. A sputtered or ALD film isn't made so, and its structure may differ.", "known_errors": "At 30 sites of ten such defects in three compositions, r²SCAN's search was repeated with up to twice the starts and other random shakes. Of their 55 forms, 51 kept their energy within 0.05 eV. The other four differed by 0.3 to 0.5 eV (20 to 35% of r²SCAN's mean gap), two each way, so a search can miss a lower form. The two that fell were among the five traps beside F or Cl, so the level (+1/−1) may well be too high, there by 0.15 eV. In cells four times as large, relaxed again in r²SCAN at the lower cutoff and with no new search, 55 formation energies moved by 0.13 eV, and 39 levels by 0.12 (root mean squares; both about 9% of that gap). Those of charged added O, of two holes and of two trapped electrons moved by up to 0.5. At the same structures, 16 r²SCAN levels differed in VASP by 0.04 eV, and 47 formation energies by 0.08 (root mean squares; 3 and 6% of that gap). From each method's conduction edge, 27 two-electron levels of added O, and of N, F or Cl in an O's place, lay on average 0.60 eV higher in r²SCAN than in the RPA with G₀W₀'s edge, and 0.42 higher in HSE06 (20 and 14% of G₀W₀'s gap). DD-PBE0's and HISS's differed from the RPA's by 2 and 4% of it (root mean squares).", "lab_check": "No energy or level of this defect in an amorphous film was compared with a measurement, so those and their trends with composition are unchecked. In crystals, the enthalpies of making ZnF₂ and GaF₃ from their metals' oxides and F₂, with O₂ given off, were compared with measured ones, at 298 K and with r²SCAN's harmonic modes. HSE06's were 2.5% off (0.05 eV for each F; a root mean square), within our bar of 0.2 eV, r²SCAN's and DD-PBE0's 3%, and HISS's 6%. In crystalline In₂O₃ and ZnO, r²SCAN's search found no form that traps further electrons. That agrees with measured films of In₂O₃ and (Mg,Zn)O, in which F is a shallow donor, though most of their F gives no carrier. HSE06's gap of amorphous InGaZnO₄ is 21% under measured ones, and DD-PBE0's and HISS's are 8 to 9% over.", "cell": {"atoms": "In12 Zn60 O78", "side_Å": 12.18, "film's_density_g/cm³": 5.92}, "site": "cell 5, site 147 (In2Zn2), an O that was chosen at random, apart from its cell's others", "that_O_in_the_perfect_film": {"its_metals_(and_how_many_O_each_has)": "Zn at 2.00 Å (4 O), Zn at 2.11 Å (4 O), In at 2.15 Å (6 O), In at 2.21 Å (5 O)", "Bader_charge_e": -1.29, "electron's_potential_energy_over_the_mean_at_O_eV": 0.19, "atoms_within_3.5_Å_of_it_xyz": "O 0.00 0.00 0.00; Zn -0.51 0.20 -1.92; Zn -0.17 2.11 0.06; In -1.31 -0.71 1.55; In 1.68 -1.36 0.49; O 0.66 -1.23 2.36; O -0.51 2.18 -1.85; O 1.77 2.36 0.51; O -1.90 -2.43 0.34; O -2.85 0.62 1.08; O 0.92 -0.57 -2.97; O -2.50 0.01 -1.98; O 1.12 -2.89 -0.88; O 3.18 -0.57 -0.72"}, "cell's_gap_eV": {"r²SCAN": 1.04, "HSE06": 2.18, "DD-PBE0": 2.9, "HISS": 3.08, "HSE06, relaxed": 2.22}, "calculated_static_permittivity_in_the_correction": 12.1, "charges": [{"charge": "+1", "starting_structures": "23", "it_is": "a fluoride ion", "its_anions": [{"atom": "F", "its_metals_(and_how_many_O_each_has)": "Zn at 2.05 Å (3 O), In at 2.29 Å (5 O), In at 2.33 Å (4 O)", "Bader_charge_e": -0.81}], "from_the_chosen_site_Å": 0.28, "film's_change": {"furthest_move": "Zn by 0.60 Å", "move_over_0.5_Å": "1 Zn", "bonds_made": "1 Zn–O"}, "atoms_within_3.5_Å_xyz": "F 0.00 0.00 0.00; Zn -0.49 0.50 -1.93; In -1.33 -0.55 1.78; In 1.84 -1.25 0.72; O 0.65 -0.92 2.40; Zn -0.22 2.89 0.06; O -1.84 -2.22 0.50; O 0.99 -0.32 -2.80; O 1.21 -2.67 -0.69; O -0.48 2.42 -1.76; O -2.45 0.25 -1.82; O 1.69 2.52 0.60; O -2.76 0.84 1.26; O 3.22 -0.36 -0.53; Zn -2.62 -1.60 -1.30", "its_own_atoms'_wavenumbers_cm⁻¹": [365, 226, 166], "formation_energy_eV": {"r²SCAN": -1.71, "HSE06": -1.53, "DD-PBE0": -1.22, "HISS": -1.25, "HSE06, relaxed": -1.51}, "of_which_the_images'_correction_in_r²SCAN_eV": 0.12, "to_add_for_a_free_energy_eV": {"against": "1 bar of F₂ and 0.2 bar of O₂", "100 °C": -0.07, "250 °C": -0.1, "400 °C": -0.13}}, {"charge": "−1", "starting_structures": "44, of which 35 shared their charge with a band, or had no bond to hold it", "it_is": "a fluoride ion, with two electrons trapped near it", "its_anions": [{"atom": "F", "its_metals_(and_how_many_O_each_has)": "Zn at 2.07 Å (3 O), In at 2.24 Å (5 O), In at 2.49 Å (4 O)", "Bader_charge_e": -0.82}], "trapped_electrons": {"of_the_highest_filled_level": "In with 4 O has 17% (and gains 0.52 e), Zn with 3 O has 16% (and gains 0.38 e)", "closest_of_those_metals": "In–Zn at 2.64 Å, against 3.82 in the perfect film"}, "from_the_chosen_site_Å": 0.25, "film's_change": {"furthest_move": "Zn by 1.07 Å", "move_over_0.5_Å": "3 Zn and 1 O", "bonds_broken": "4 Zn–O", "bonds_made": "3 Zn–O"}, "atoms_within_3.5_Å_xyz": "F 0.00 0.00 0.00; Zn -0.35 0.40 -2.00; In -1.39 -0.71 1.61; In 2.02 -1.27 0.73; Zn 0.05 2.70 0.05; O 0.30 -1.60 2.42; O -0.30 2.32 -1.80; O -1.80 -2.38 0.28; O -2.32 0.16 -1.96; O -2.79 0.71 1.11; O 1.41 -2.69 -0.75; O 1.12 -0.40 -2.93; O 1.98 2.52 0.47; Zn -2.50 -1.70 -1.49", "its_own_atoms'_wavenumbers_cm⁻¹": [330, 215, 145], "trapped_electrons'_Kohn–Sham_level_from_the_conduction_edge_eV": {"r²SCAN": 0.29, "HSE06": -0.18, "DD-PBE0": -0.83, "HISS": -0.53, "HSE06, relaxed": -0.36}, "formation_energy_eV": {"r²SCAN": 0.25, "HSE06": 0.07, "DD-PBE0": -0.23, "HISS": -0.18, "HSE06, relaxed": 0.03}, "of_which_the_images'_correction_in_r²SCAN_eV": 0.09, "to_add_for_a_free_energy_eV": {"against": "1 bar of F₂ and 0.2 bar of O₂", "100 °C": -0.08}}], "between_the_charges'_forms_in_r²SCAN_Å": {"+1 and −1": 0.3}, "levels_from_the_conduction_edge_eV": {"(+1/−1)": {"r²SCAN": 0.98, "HSE06": 0.8, "DD-PBE0": 0.5, "HISS": 0.54, "HSE06, relaxed": 0.77}}, "stablest_of_these_charges_at_the_conduction_edge,_before_any_hop": {"r²SCAN": "+1", "HSE06": "+1", "DD-PBE0": "+1", "HISS": "+1", "HSE06, relaxed": "+1"}, "those_methods_agree_on_it": true, "formation_energy_of_this_site's_bare_vacancy,_before_any_settling_elsewhere,_by_charge_eV": {"+2": {"r²SCAN": 2.53, "HSE06": 2.69, "DD-PBE0": 3.34, "HISS": 3.73, "HSE06, relaxed": 2.72}, "0": {"r²SCAN": 3.4, "HSE06": 3.08, "DD-PBE0": 3.11, "HISS": 3.38, "HSE06, relaxed": 3.08}}, "energy_of_filling_it_from_½F₂,_with_electrons_at_the_conduction_edge_eV": {"from charge 0 to +1": {"r²SCAN": -5.1, "HSE06": -4.62, "DD-PBE0": -4.33, "HISS": -4.64, "HSE06, relaxed": -4.59}, "from charge +2 to +1": {"r²SCAN": -4.23, "HSE06": -4.23, "DD-PBE0": -4.56, "HISS": -4.99, "HSE06, relaxed": -4.23}}, "if_it_parts_into_that_vacancy_and_a_distant_ion": {"added_ions_compared_in_this_cell": 2, "formation_energy_of_the_lowest_at_−1_eV": {"r²SCAN": -3.31, "HSE06": -3.26, "DD-PBE0": -3.6, "HISS": -4.03, "HSE06, relaxed": -3.28}, "its_sum_with_the_neutral_vacancy's_eV": {"r²SCAN": 0.09, "HSE06": -0.18, "DD-PBE0": -0.5, "HISS": -0.65, "HSE06, relaxed": -0.2}, "that_sum_over_the_searched_form_at_−1_eV": {"r²SCAN": -0.16, "HSE06": -0.25, "DD-PBE0": -0.27, "HISS": -0.47, "HSE06, relaxed": -0.23}, "level_(+1/−1)_with_that_sum,_from_the_conduction_edge_eV": {"r²SCAN": 0.9, "HSE06": 0.68, "DD-PBE0": 0.36, "HISS": 0.3, "HSE06, relaxed": 0.66}}, "notes": ["At charge −1, in r²SCAN and HSE06, the highest filled level lies over the conduction edge or within 0.3 eV of it, so in a larger cell the band may take its electrons.", "In r²SCAN, HSE06, DD-PBE0, HISS and relaxed HSE06 it's a shallow donor here, unless the ion can leave its site behind, and this form at −1 is at most metastable."], "note_on_the_runs": "A run of rough relaxations has up to four, with the time of all and the steps of the longest.", "run_times": ["rough r²SCAN relaxations of a search, in our DFT code, 28 runs (150 atoms): 82 to 878 s each on 4 vCPUs (AMD EPYC, Intel Xeon).", "relaxations with a learned potential, and not DFT (150 atoms): 5 s on one shared H100.", "r²SCAN relaxation and single point, in our DFT code, 3 runs (150 atoms): 143 to 179 s each on 8 vCPUs (AMD EPYC).", "single points in HSE06, DD-PBE0, HISS, with the search for lower states, in our DFT code, 2 runs (150 atoms): 59 to 69 s each on one H100.", "HSE06 relaxation and single point, in our DFT code, 2 runs (150 atoms): 21 s each on one H100.", "r²SCAN force constants by finite differences, in our DFT code, 3 runs (150 atoms): 129 to 186 s each on 8 vCPUs (AMD EPYC).", "the molecule F₂ in each method, with its modes, in our DFT code (2 atoms): 143 s on 8 vCPUs (AMD EPYC).", "the molecule O₂ in each method, in our DFT code (2 atoms): 44 s on one H200.", "rough r²SCAN relaxations of a search, in our DFT code (150 atoms): 45 s on 8 vCPUs (AMD EPYC).", "single points in HSE06, DD-PBE0, HISS, with the search for lower states, in our DFT code (150 atoms): 31 s on one H200.", "HSE06 relaxation and single point, in our DFT code (150 atoms): 16 s on one H200.", "single points in r²SCAN, HSE06, DD-PBE0, HISS, with the search for lower states, in our DFT code (150 atoms): 86 s on one H200.", "single points in HSE06, with the search for lower states, in our DFT code (150 atoms): 28 s on one H200."]}